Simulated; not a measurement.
{"formula": "Nd3N2SeBr", "space_group": "Pnma", "property": "relaxed structure and formation energy", "method": {"name": "r²SCAN+rVV10", "program": "our DFT code"}, "notes": ["A learned potential took the relaxation's first steps, and DFT finished it. No distortion of lower symmetry was looked for, except any that an order of spins or orbitals brings, so the crystal may be unstable against one.", "The hull is built from a list of measured and predicted phases of these elements, in the same method. Most of those were relaxed by a learned potential and then loosely by DFT, which in a few left the potential's cell as it was.", "A label such as Nd1 counts that element's sites, in the structure's order.", "Our list of phases has no other structure of this formula, so none was compared.", "Nd is calculated as trivalent, with its 4f electrons held in the core, so their moment and levels are left out. Its PAW file is pslibrary's, regenerated with an added f projector that was set by agreement with VASP.", "Holding 4f in the core leaves false steps in formation energy from one lanthanide to the next. The energy above the hull mostly cancels these steps. A frozen 4f shell overstates the lanthanides' contraction. In our r²SCAN tests against measured cells, insulators' volumes were typically 2% too large with Pr or Nd and 1 to 2% too small with Dy to Tm, against 0.5% too large with Y, La or Lu.", "The gap in r²SCAN+rVV10 is typically 20 to 30% too narrow, by our tests."], "structure": {"cell": {"a": 13.19, "b": 4.099, "c": 12.599}, "sites": [["Nd", "4c", 0.0225, 0.25, 0.1151], ["Nd", "4c", 0.1981, 0.25, 0.8445], ["Nd", "4c", 0.4108, 0.25, 0.1101], ["N", "4c", 0.0528, 0.25, 0.9331], ["N", "4c", 0.3567, 0.25, 0.2721], ["Se", "4c", 0.4352, 0.25, 0.8539], ["Br", "4c", 0.257, 0.25, 0.5593]], "relaxed_in": "r²SCAN+rVV10", "before_relaxation": {"source": "a calculated one from the Materials Project", "space_group": "Pnma", "cell": {"a": 13.313, "b": 4.135, "c": 12.853}, "sites": [["Nd", "4c", 0.02, 0.25, 0.1128], ["Nd", "4c", 0.1976, 0.25, 0.8446], ["Nd", "4c", 0.4106, 0.25, 0.1136], ["N", "4c", 0.0539, 0.25, 0.9342], ["N", "4c", 0.3583, 0.25, 0.2747], ["Se", "4c", 0.4354, 0.25, 0.8589], ["Br", "4c", 0.257, 0.25, 0.5649]]}}, "values": {"formation_energy_eV_per_atom": -1.85, "energy_above_hull_meV_per_atom": 98, "band_gap_eV": 1.28, "gap_is_direct": true, "least_direct_gap_eV": 1.28, "density_g_per_cm3": 6.04, "volume_Å3_per_atom": 24.33, "magnetic_order_without_4f_moments": "none", "dimensions_of_bonding": 3, "is_polar": false, "nearest_neighbours_Å": {"Nd–N": 2.16, "Nd–Se": 2.92, "Nd–Br": 3.08}, "neighbours": {"Nd1": "4 N (1 at 2.33, 2 at 2.36 and 1 at 2.61 Å), 4 Nd at 3.60 Å, 2 Br at 3.63 Å and 2 Se at 3.68 Å [1 more Br at 4.13 Å]", "Nd2": "3 N (1 at 2.22 and 2 at 2.36 Å), 1 Se at 3.13 Å, 3 Br (2 at 3.45 and 1 at 3.68 Å) and 2 Nd at 3.60 Å", "Nd3": "1 N at 2.16 Å, 3 Se (2 at 2.92 and 1 at 3.24 Å) and 2 Br at 3.08 Å [NdNSe₃Br₂ octahedron, uneven bonds, angles 82 to 95°]", "N1": "4 Nd (1 at 2.22, 1 at 2.33 and 2 at 2.36 Å)", "N2": "4 Nd (1 at 2.16, 2 at 2.36 and 1 at 2.61 Å)", "Se": "6 Nd (4 at 2.92 to 3.24 and 2 at 3.68 Å)", "Br": "7 Nd at 3.08 to 3.68 Å"}, "lowest_mixture_of_other_formulas": [{"formula": "Nd4N2Se3", "space_group": "C2/c", "share_of_atoms": 0.429, "formation_energy_eV_per_atom": -2.035, "structure_is_from": "the Materials Project"}, {"formula": "NdN", "space_group": "Fm-3m", "share_of_atoms": 0.286, "formation_energy_eV_per_atom": -1.665, "structure_is_from": "the Materials Project"}, {"formula": "Nd2NBr3", "space_group": "P-1", "share_of_atoms": 0.286, "formation_energy_eV_per_atom": -2.102, "structure_is_by_analogy": true}], "energy_above_that_mixture_meV_per_atom": 98}, "notes_on_the_results": {"notes": ["Through its 4 N, 2 Se and 2 Br, Nd1 shares faces with 4 Nd, edges with 7 Nd, and corners with 8 Nd. Through its 3 N, 1 Se and 3 Br, Nd2 shares faces with 2 Nd, edges with 8 Nd, and corners with 10 Nd. Through its 1 N, 3 Se and 2 Br, Nd3 shares faces with 2 Nd, edges with 7 Nd, and corners with 10 Nd (Nd–Se/Br–Nd 114 to 156°).", "The formation energy is relative to double hcp Nd, N₂ molecules, trigonal Se and solid Br₂.", "The relaxed crystal is itself among the listed phases, one from the Materials Project, and the Materials Project or the COD lists a sample in its space group.", "No moments survive from a start with parallel spins.", "The band gap is direct, at Γ. The conduction bands are as low at a point near k = (0, 0, 0.22), to within 0.01 eV. Here k is in the reciprocal axes of the conventional cell."], "on_the_method": {"known_error": "On compounds with a large volume per atom in our tests, it missed measured formation enthalpies by 0.06 eV per atom and volumes by 1.7% on average. Its competing phases and elements may have used any of our builds. Put on one zero, their energies agreed within 0.13 meV per atom in nine of ten, but about one magnetic run in fifty ended in another state."}}, "run_times": {"relaxation_and_ground_state": ["The learned potential PET-OMat, first guess at the structure, which DFT may not use (28 atoms): 9 s on 4 vCPUs (AMD EPYC).", "Our DFT code, r²SCAN+rVV10 single point (28 atoms, 12 k-points, spin-polarised): 20 s on 16 vCPUs (AMD EPYC).", "Our DFT code, r²SCAN+rVV10 relaxation (28 atoms, 12 k-points, 6 steps): 19 s on 16 vCPUs (AMD EPYC).", "Our DFT code, r²SCAN+rVV10 single point (28 atoms, 81 k-points): 18 s on 16 vCPUs (AMD EPYC).", "Our DFT code, r²SCAN+rVV10 single point with band energies, 2 runs (28 atoms, 20 k-points): 13 s (bands at 18 k-points) and 35 s (bands at 55 k-points) on 16 vCPUs (AMD EPYC).", "Together these used 29 vCPU-minutes."]}}